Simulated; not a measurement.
{"formula": "LiGaO2", "space_group": "Pna2_1", "property": "relaxed structure and ground state", "method": {"name": "BLYP", "program": "dft", "in_general": "The crystal is relaxed with density functional theory in a plane-wave PAW code, using BLYP, a GGA functional, with spin. DFT starts from a learned potential's guess (PET-MAD or PET-OMat) where that lies near the starting structure, and from the starting structure too where the guess goes far. A few collinear magnetic orders are tried wherever a moment survives, and the relaxation keeps the starting symmetry unless such an order lowers it. All this is at 0 K, for perfectly ordered crystals, without zero-point energy, spin–orbit coupling, a Hubbard U or long-range dispersion forces."}, "values": {"volume_Å3_per_atom": 11.42, "density_g_per_cm3": 3.95, "formation_energy_eV_per_atom": -2.118, "band_gap_eV": 3.21, "least_direct_gap_eV": 3.21, "magnetic_order": "none"}, "structure": {"cell": {"a": 5.5, "b": 6.472, "c": 5.134}, "sites": [["Li", "4a", 0.0827, 0.1248, 0], ["Ga", "4a", 0.0817, 0.626, -0.0039], ["O", "4a", 0.0695, 0.6132, 0.6283], ["O", "4a", 0.0923, 0.1374, 0.6059]], "relaxed_in": "BLYP", "starting_structure": "a measured one from the Crystallography Open Database", "before_relaxation": {"space_group": "Pna2_1", "cell": {"a": 5.395, "b": 6.367, "c": 5.005}, "sites": [["Li", "4a", 0.082, 0.128, 0], ["Ga", "4a", 0.0823, 0.6263, 0.01], ["O", "4a", 0.0682, 0.6117, 0.6405], ["O", "4a", 0.0931, 0.1376, 0.6163]]}}, "measured": ["Measured at an unlisted temperature: a = 5.395 Å, b = 6.367 Å and c = 5.005 Å (Inorganic Materials (USSR) 37, 281, 2001; COD 1526802). The relaxed volume is 6.3% larger. In the measured cell, the relaxed fractional coordinates put every atom within 0.05 Å of its measured place."], "notes_on_the_results": {"notes": ["Relaxed LiGaO₂: space group Pna2_1, 16 atoms in the primitive cell, 11.42 Å³ per atom, 3.95 g/cm³", "Neighbours: Li has 4 O (1 at 2.00, 1 at 2.02 and 2 at 2.03 Å) [LiO₄ tetrahedron, angles 108 to 115°]. Ga has 4 O (2 at 1.88 and 2 at 1.89 Å) [GaO₄ tetrahedron]. O1 has 2 Ga at 1.88 and 1.89 Å and 2 Li at 2.00 and 2.02 Å. O2 has 2 Ga at 1.88 and 1.89 Å and 2 Li at 2.03 Å. The shortest Li–Ga distance is 3.15 Å, Li–Li 3.17 Å and Ga–Ga 3.17 Å.", "Formation energy: −2.118 eV per atom, from bcc Li (space group Im-3m), α-Ga (space group Cmce) and O₂ molecules.", "Magnetism: no moments survive from a start with parallel spins.", "Band gap (BLYP): 3.21 eV, direct, at Γ."]}, "run_times": {"this_calculation": ["BLYP single point, 2 runs (16 atoms): 10 s (54 k-points, spin-polarised) and 20 s (200 k-points) on 4 vCPUs (AMD EPYC).", "BLYP relaxation (16 atoms, 54 k-points, 7 steps): 28 s on 4 vCPUs (AMD EPYC).", "BLYP single point with band energies, 2 runs (16 atoms, 54 k-points): 7 s (bands at 4 k-points) and 35 s (bands at 93 k-points) on 4 vCPUs (AMD EPYC).", "Together these used 6.7 vCPU-minutes."]}}